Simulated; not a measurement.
{"formula": "Mg4Sb2N", "space_group": "I4/mmm", "property": "orbital make-up of the electronic states", "method": {"name": "r²SCAN, with Löwdin's projections of the states", "program": "our DFT code", "known_error": "In our tests on 61 crystals, our DFT code and VASP agreed within 0.05 eV on a centre and 1 point on a share nine times in ten, but another choice of orbitals often changes a share by 10 to 60% of itself, and typically moves a centre by 0.1 eV, or by 0.3 for an early metal's d and 0.7 for a metal's p."}, "notes": ["Our DFT code projects the states on free atoms' orbitals, made orthogonal by Löwdin's method, and our own script averages over energy, so counts and shares are approximate.", "A shell's centre is the mean energy of the middle 80% of its filled states, over all its element's atoms, and its marks are the means around their 10% and 90% points. Its count includes its share of the bonds, so a formally empty shell has one too.", "What a shell has below the lowest energy that is counted, as in the 2s bands of N, O and F, is left out, so its count can be short.", "Energies are from the Fermi level, and states are counted down to −12 eV, or −17 for Sb 5s. A shell may have gaps between its marks, so its centre is a mean and needn't be a level. Weight in a distant band can pull a mark far out, and the centre too.", "Densities of states are of both spins, and are converged to about 5%, except beside narrow peaks and in dips. Those at the Fermi level are averaged over about 0.1 eV, so beside a steep edge they take in its tail.", "The rest of the states lies in shells that aren't named, such as most elements' outer s, or in no orbital, as between the atoms. Most metals' empty p shells aren't projected on, so their neighbours' counts and shares take in part of that weight.", "These states are calculated without spin–orbit coupling, which would split Sb 5p."], "structure": {"cell": {"a": 4.308, "c": 14.584}, "sites": [["Mg", "4c", 0, 0.5, 0], ["Mg", "4e", 0, 0, 0.1476], ["Sb", "4e", 0, 0, 0.3476], ["N", "2a", 0, 0, 0]], "relaxed_in": "r²SCAN", "starting_structure": "a calculated one from the Alexandria database"}, "values": {"filled_shells": {"Sb 5s": {"electrons_per_atom": 1.8, "centre_eV": -8.93, "lower_mark_eV": -9.7, "upper_mark_eV": -5.6}, "Sb 5p": {"electrons_per_atom": 4.7, "centre_eV": -1.98, "lower_mark_eV": -4.4, "upper_mark_eV": -0.4}, "N 2p": {"electrons_per_atom": 5.0, "centre_eV": -2.93, "lower_mark_eV": -4.6, "upper_mark_eV": -0.8}}, "states_at_the_fermi_level_per_eV_per_atom": 0.41, "mean_states_per_eV_per_atom_in_ranges_from_the_fermi_level": {"−1.5 to 0 eV": 0.55, "−0.3 to 0 eV": 0.38, "0 to 0.3 eV": 0.4, "0 to 1.5 eV": 0.096}, "shares_at_the_fermi_level_percent": {"Sb 5p": 84, "N 2p": 9, "Sb 5s": 1, "the rest": 6}, "states_at_the_fermi_level_per_eV_per_atom_of_its_element": {"Sb 5s": 0.008, "Sb 5p": 1.2, "N 2p": 0.27}}, "ground_state": {"method": "r²SCAN", "program": "our DFT code", "energy_above_hull_meV_per_atom": 80, "magnetic_order": "none"}, "notes_on_the_results": {"notes": ["Within 1.5 eV of the Fermi level the density of states, per eV and atom and averaged over about 0.1 eV, is highest (0.80) at −0.60 eV. It stays above half of that from −1.93 to −0.23 eV, which reaches beyond those 1.5 eV. Unaveraged, it is under 0.002, as in a gap or a very light band, from about +0.58 to +1.33 eV."]}, "run_times": {"this_property": ["Our DFT code, r²SCAN single point with density of states (7 atoms, 9×9×9 k-mesh, 16×16×16 k-mesh for the density of states): 12 s on 16 vCPUs (AMD EPYC)."]}}